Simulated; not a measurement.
{"formula": "IrSeI", "space_group": "C2/m", "property": "refractive index and optical absorption", "method": {"name": "r²SCAN+rVV10 by independent particles, moved to HSE06's gap, without excitons, local fields, phonons or spin–orbit coupling", "program": "dft", "known_error": "In our tests on 54 crystals with direct gaps over 1.2 eV, it missed the refractive index measured below the gap by 3% on average, while Abbe numbers were about a quarter too high, and absorption near the edge was often only half the measured."}, "notes": ["Local fields would lower the index and the absorption most for light polarised perpendicular to its layers. In our tests on four layered semiconductors, that index less the one within the layers was 0.2 to 0.6 too high, so a large birefringence may be half the real one, and a small one many times too small or of the wrong sign. If p, d or f levels of Ir and I form a band edge, spin–orbit coupling mixes them, which can brighten a weak or forbidden transition, though not one that parity forbids, and can shrink the spread between polarisations.", "The onsets share the error of HSE06's gap. In our tests on nine compounds of Pd, Pt or Ir without moments, none an oxide, fluoride or chloride, HSE06 missed the measured gap by 0.3 eV on average, either way.", "Coordinates of k are in the reciprocal axes of the conventional cell."], "caution": "Some of these results are doubtful; see the notes after them.", "values": {"refractive_index_at_long_wavelengths": 3.26, "electronic_permittivity": 10.6, "refractive_index_at_589_nm": 4.27, "refractive_index_at_589_nm_by_polarisation": {"at 11° from a": 3.64, "at 20° from c": 4.46, "along b": 4.65}, "birefringence_at_long_wavelengths": 0.564, "birefringence_at_589_nm": 1.009, "abbe_number": null, "onset_of_direct_absorption_at_1_per_μm_eV": 1.78, "onset_above_band_gap_eV": 0.15, "onset_of_direct_absorption_at_10_per_μm_eV": 2.07, "direct_absorption_at_589_nm_per_μm": 12, "efficiency_of_an_ideal_solar_cell_0.5_μm_thick_by_direct_absorption_percent": 25.1}, "structure": {"cell": {"a": 13.936, "b": 3.766, "c": 6.703, "beta": 120.42}, "sites": [["Ir", "4i", 0.2486, 0, 0.2324], ["Se", "4i", 0.3533, 0, 0.029], ["I", "4i", 0.1246, 0, 0.4454]], "relaxed_in": "r²SCAN+rVV10", "starting_structure": "a guess, made by putting other elements into a structure that a learned potential had relaxed, and scaling its cell"}, "ground_state": {"method": "r²SCAN+rVV10", "program": "dft", "energy_above_hull_meV_per_atom": 65, "magnetic_order": "none"}, "notes_on_the_results": {"notes": ["Every transition is moved up by 0.68 eV, which makes the least direct gap 1.68 eV, as in HSE06. The band gap in HSE06 is 1.62 eV, and without phonons nothing is absorbed between the two.", "The transition across r²SCAN+rVV10's least direct gap, at a point near k = (0.94, 0, −0.53), is weak: its Kane energy 2|p|²/m is 0.14 eV, as a mean over polarisations. The first transition at that point whose mean Kane energy is 1 eV or more lies 0.92 eV higher.", "Some polarisation reaches 1 per μm at 1.73 eV, and at 1.87 eV all of them do, a spread of 0.14 eV. The first polarisation lies at 4° from a and the last along b, 90° apart.", "Up to 9 eV, the mean ε₂, smoothed by 0.1 eV, has peaks of 12 at 2.8 eV and 9.6 at 5.9 eV.", "Light of 589 nm lies above the direct gap, so the index there is the real part of a complex one, which we haven't tested and which can change fast with the wavelength. The mean index doesn't rise from 656 nm to 486, where it is 4.05 and 4.01, so it has no Abbe number.", "Sunlight (AM1.5G) offers 24.7 mA/cm² above the band gap of 1.62 eV, of which a film 500 nm thick on a mirror, with no reflection at its front, absorbs 20.6 by direct transitions. With only the radiative loss of a perfect absorber with that gap, a film's efficiency would be 25.1%.", "Spin–orbit coupling, which is left out, narrows the least direct gap by 0.08 eV, and may move the onsets by as much.", "The remaining notes are on the crystal's structure and ground state.", "In our tests on compounds of Rh, Ir, Pd, Pt or Au with oxygen or a halogen, so narrow a gap in r²SCAN+rVV10 was typically 45 to 65% narrower than HSE06's, which may itself be too wide."]}, "run_times": {"this_property": ["HSE06 single point with band energies (6 atoms, 108 k-points, bands at 7 k-points): 35 s on 16 vCPUs (Intel Xeon).", "r²SCAN+rVV10 single point with independent-particle optics (6 atoms, 120 k-points, 60-point k-mesh for the optics, 89 bands, k·p interpolation between the k-points): 39 s on 4 vCPUs (Intel Xeon).", "r²SCAN+rVV10 single point with independent-particle optics (6 atoms, 120 k-points, 1 k-point for the optics, 20 empty bands): 24 s on 4 vCPUs (Intel Xeon).", "Together these used 14 vCPU-minutes."]}}